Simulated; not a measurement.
{"formula": "ZrSi", "space_group": "Cmcm", "property": "dilute substitutional solute", "of": {"solute": "Ga"}, "method": {"name": "r²SCAN supercell, relaxed in a fixed cell and corrected for its strain", "program": "dft", "known_error": "In pure non-magnetic metals, plain r²SCAN missed 22 measured heats of solution by 0.13 eV on average and up to 0.5, 32 changes of volume by 0.6 Å³ and up to 3.8, with transition metals' the worst, and 18 bindings with a vacancy by 0.07 eV and up to 0.2, and all three heats at saturation were 0.3 to 0.7 eV too high; no compound was checked."}, "notes": ["One atom of Ga took the place of one of Si or Zr in a supercell of 48 atoms that repeats every 9.9 Å, and the atoms were relaxed in the fixed cell. Each of two unlike sites was calculated."], "values": {"replaces": "Si", "heat_of_solution_from_its_element_eV": -1.0, "chemical_potential_of_the_replaced_atom_for_that_heat_from_its_element_eV": -1.24, "heat_of_solution_at_saturation_eV": -0.15, "change_of_volume_Å3_per_solute_atom": 2.8}, "structure": {"cell": {"a": 3.768, "b": 9.945, "c": 3.761}, "sites": [["Zr", "4c", 0, 0.1451, 0.25], ["Si", "4c", 0, 0.4221, 0.25]], "relaxed_in": "r²SCAN", "starting_structure": "a measured one from the Crystallography Open Database"}, "ground_state": {"method": "r²SCAN", "program": "dft", "energy_above_hull_meV_per_atom": 0, "magnetic_order": "none"}, "notes_on_the_results": {"notes": ["Its heat of solution on Si is −1.00 eV, counted from α-Ga (space group Cmce), so dissolving it gives off heat. That is for the growth of the host that favours the solute most, with a chemical potential, counted from the element at 0 K, of −1.24 eV for Si, in equilibrium with solid Zr₅Si₄ from the Materials Project. The heat would be 2.01 eV on Zr, in the growth that favours each. So those differences needn't be site preferences. The Ga prefers the site of Si to that of Zr by 4.24 eV where the host is grown poorest in Si, and the site of Si to that of Zr by 1.78 eV where it is poorest in Zr. At saturation the heat on Si is −0.15 eV, with chemical potentials, counted from the elements at 0 K, of −0.85 eV for Ga and −1.24 eV for Si, in equilibrium with solid Zr₂GaSi from Alexandria. That heat depends on how stable solid Zr₂GaSi really is, for which only a predicted structure was used. With little or no cost even then, it may dissolve far beyond the dilute limit, or form a compound that isn't listed.", "With the Ga on Si, relaxing moves the nearest atoms: 2 Si by under 0.01 Å; 7 Zr by 0.03 Å outwards. The Ga ends 0.03 Å off the site, and as nearest neighbours has 2 Si at 2.46 Å and 7 Zr at 2.76 to 2.96 Å. By the cell's stress and the host's bulk modulus, each atom of Ga would swell the crystal by 2.8 Å³, or 16% of a mean atom's volume. This state has no moments, and no run started with one on the solute.", "On Zr the Ga would change the volume by +0.3 Å³, ends 0.52 Å off the site, and has 5 Si at 2.43 to 2.87 Å.", "No site between the atoms was calculated. Each cell was relaxed again after the Ga had been pushed 0.3 Å off its place, so that no symmetry could hold it. That gained no more than 0.02 eV. A lower form may still have been missed. Zero-point motion and the entropy of vibrations are left out."]}, "run_times": {"this_property": ["Choice of a supercell: 5 s on 16 vCPUs (AMD EPYC).", "r²SCAN single point (4 atoms, 2,304 k-points): 5 s on 16 vCPUs (AMD EPYC).", "r²SCAN single point, 2 runs (4 atoms, 2,304 k-points): 8 to 11 s each on 4 vCPUs (Intel Xeon 6975P-C).", "r²SCAN relaxation in a fixed cell, 6 runs (48 atoms, 3×3×3 k-mesh): from 24 s (4 steps) to 55 s (6 steps) on 16 vCPUs (AMD EPYC), summing to 3.4 min.", "r²SCAN single point, 4 runs (48 atoms): from 31 s (3×3×3 k-mesh, spin-polarised) to 67 s (192 k-points) on 16 vCPUs (AMD EPYC), summing to 3.2 min.", "Together these used 1.8 vCPU-hours.", "Its runs, timed or not, include those on the perfect crystal, but not any shared ones behind its elements' energies and its competing phases."]}}